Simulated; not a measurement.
{"formula": "TlCuIF2", "space_group": "P2_1/m", "property": "effective masses", "method": {"name": "r²SCAN without spin–orbit coupling or phonons, as the bare bands' conductivity masses, averaged over each edge's carriers at 300 K", "program": "The DFT code and BoltzTraP2 26.3.1", "known_error": "We have no test on magnets, whose masses depend strongly on the functional."}, "notes": ["A carrier's mass is the harmonic mean over directions.", "The distance to the next band is the least at one k-point, among the states within 0.1 eV of the edge.", "A density-of-states mass is that of one band with both spins which would hold as many carriers.", "Spin–orbit coupling on its heavy atoms can change the masses markedly.", "The moments are held in their order, which a real crystal may have lost at 300 K. Another order, even of nearly the same energy, can halve or double a heavy mass.", "Coordinates of k are in the reciprocal axes of the conventional cell.", "The remaining notes are on the crystal's structure and ground state.", "r²SCAN binds monovalent Cu in halides too weakly against divalent Cu and the metal, by 0.3 to 0.5 eV for each Cu atom in our tests against measurement. So it makes the real CuCl, CuBr and CuI unstable, and halides with less Cu too stable.", "With spin–orbit coupling a gap in r²SCAN is usually too narrow, so it needn't be nearer the real one than the gap without.", "r²SCAN can choose the wrong magnetic order, or give one to a crystal that really has none."], "caution": "Some of these results are doubtful; see the notes after them.", "values": {"electron_mass_mₑ": 1.2, "electron_masses_by_direction_mₑ": {"along b": 0.57, "at 2° from a": 1.7, "at 2° from the normal to the ab plane": 9.0}, "electron_density_of_states_mass_mₑ": 1.9, "effective_density_of_conduction_states_at_300_K_per_cm3": 6.8e+19, "conduction_bottom_at": "near k = (0.49, 0.39, 0)", "distance_to_the_next_conduction_band_of_its_spin_eV": 0.0, "distance_to_the_conduction_bottom_of_the_other_spin_eV": 3.22, "hole_mass_mₑ": 1.0, "hole_masses_by_direction_mₑ": {"at 13° from the normal to the ab plane": 0.46, "at 13° from a": 2.8, "along b": 2.9}, "hole_density_of_states_mass_mₑ": 1.3, "effective_density_of_valence_states_at_300_K_per_cm3": 3.8e+19, "valence_top_at": "near k = (0.08, 0.03, 0.47)", "distance_to_the_next_valence_band_of_its_spin_eV": 0.07, "distance_to_the_valence_top_of_the_other_spin_eV": 0.12}, "structure": {"cell": {"a": 4.25, "b": 7.871, "c": 6.726, "beta": 104.52}, "sites": [["Tl", "2e", 0.287, 0.25, 0.5611], ["Cu", "2a", 0, 0, 0], ["I", "2e", 0.6224, 0.25, 0.0958], ["F", "4f", 0.1341, 0.5524, 0.2743]], "relaxed_in": "r²SCAN", "starting_structure": "a calculated one from the Alexandria database"}, "ground_state": {"method": "r²SCAN", "program": "dft", "energy_above_hull_meV_per_atom": 61, "magnetic_order": "ferromagnetic", "kind_of_order_is_decided_in_this_method": false}, "notes_on_the_results": {"notes": ["The gap of these bands, 0.60 eV, is well under HSE06's, 1.64, but HSE06 can overstate the gaps of such compounds, so either may be the nearer.", "The remaining notes are on the crystal's structure and ground state.", "The crystal's relaxation began in space group Cmcm with 10 atoms in the primitive cell, and didn't keep that symmetry.", "The magnetic order is undecided, since an order that lay near or below parallel spins in rougher runs has no final run on this structure.", "Without a U, the gap in r²SCAN of a compound with moments on an open d shell can be several times too narrow."]}, "run_times": {"this_property": ["r²SCAN single point with band energies, 7 runs (10 atoms, 192 k-points, spin-polarised): from 15 s (bands at 259 k-points) to 37 s (bands at 320 k-points) on 16 vCPUs, summing to 3.3 min.", "BoltzTraP2, band interpolation and Boltzmann transport (10 atoms, 8 bands, 615 irreducible k-points): 37 s on 4 vCPUs (AMD EPYC).", "Together these used 56 vCPU-minutes."]}}